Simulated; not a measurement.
{"formula": "Pr2Co14Al3", "space_group": "R-3m", "property": "Bader charges", "method": {"name": "r²SCAN, with Bader's analysis of the density", "program": "our DFT code", "known_error": "In our tests on ten compounds of lanthanides with 4f in the core, our DFT code's charge on the lanthanide was 0.03 to 0.08 e higher than VASP's, and no other element's differed by more."}, "notes": ["Sites are numbered by element in the order of the structure's list, and are given only where an element's atoms differ by 0.05 e or more.", "A Bader charge is not an oxidation state: in a salt it's usually smaller, and in an alloy it also counts how the atoms share the space.", "Our own script averages the atoms' charges, and gives any maximum of the density on a bond between two like atoms of a non-metal or metalloid to those atoms.", "Electrons between the atoms, as in an electride, count as an atom's unless the density has a maximum there.", "The remaining notes are on the crystal's structure and ground state.", "Pr is calculated as trivalent, with its 4f electrons held in the core, so their moment and levels are left out. Its PAW file is pslibrary's, regenerated with an added f projector that was set by agreement with VASP.", "r²SCAN puts the magnetic metals Cr, Fe and Co too low in energy beside many of their compounds, so one that has been made can seem unstable, most of all where that element is among its competing phases.", "r²SCAN can give a metal moments that are too large, or that the real one lacks, and can choose the wrong order."], "values": {"mean_charges_e": {"Pr": 1.48, "Co": -0.6, "Al": 1.82}, "charges_of_unlike_sites_e": {"Co1": -0.3, "Co2": -0.63, "Co3": -0.68}, "mean_basin_volumes_Å3": {"Pr": 18.4, "Co": 14.5, "Al": 5.9}}, "structure": {"cell": {"a": 8.445, "c": 12.486}, "sites": [["Pr", "6c", 0, 0, 0.3395], ["Co", "6c", 0, 0, 0.0892], ["Co", "18f", 0.2878, 0, 0], ["Co", "18h", 0.164, 0.836, 0.4971], ["Al", "9d", 0.5, 0, 0.5]], "relaxed_in": "r²SCAN", "starting_structure": "a calculated one from the Materials Project"}, "ground_state": {"method": "r²SCAN", "program": "our DFT code", "energy_above_hull_meV_per_atom": 123, "magnetic_order_without_4f_moments": "ferromagnetic"}, "run_times": {"this_property": ["Our DFT code, r²SCAN single point with Bader charges (19 atoms, 400 k-points, spin-polarised): 88 s on 16 vCPUs (AMD EPYC)."]}}